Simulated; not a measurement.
{"material": "amorphous As₃₆Ge₃₂Se₃₂", "family": "selector and phase-change alloys", "design": {"base": "As", "second": "Ge", "second_percent": 32, "third": "Se", "third_percent": 32, "fourth": null, "fourth_percent": 0}, "nominal_atomic_percent": {"As": 36.0, "Ge": 32.0, "Se": 32.0}, "method": "One cell of this glass, which learned potentials quenched from the melt and DFT then relaxed. One cell's values scatter about the glass's. The melts were cooled under a load, which was chosen to bring six trial glasses near their measured densities. So fast a quench leaves more disorder than a real glass has, and the composition may really crystallise or unmix. VASP then calculated the cells in r²SCAN+rVV10 at one k-point, without spin. A cell counts as relaxed if no force is over 0.15 eV/Å. A learned potential proposes how the ions follow a strain or a field, and directions in which it slides are pinned. That can leave one cell's modulus a fifth too high. The moduli are Voigt's averages, an upper bound. Neighbours are counted within 0.4 Å of the sum of their covalent radii but not across four-membered rings, and their means are over the atoms. The mean bond length averages each kind of bond's median. The formation energy is from the elements' crystals and molecules, whose runs had their own cutoff and k-meshes, with no correction. The electrons' responses are plain r²SCAN's. The spectrum is of independent electrons on a finer mesh, with the empty bands raised by HSE06's shift. Tauc's line is fitted where α is 100,000 to 400,000 per cm. The index is at 1550 nm, from that spectrum alone. The index leaves out the defects' absorption, below the Tauc gap or under 0.25 eV in r²SCAN. A nearly gapless cell's index can be a fifth from the others'.", "check_against_measurements": {"summary": "Against measurements on chalcogenide films and glasses, this method's mean error, and its root-mean-square error in a change, were: density 3% low and 4% (32 cases, and 1 with no value); Young's modulus 14% low and 20% (32 cases); index 7% high and 11% (18 cases); dielectric constant κ 4% high and 24% (8 cases, and 2 with no value); Tauc gap 22% low and 29% (27 cases). Over amorphous materials of all sorts, they were 1% high and 2% for 50 bond lengths, and 1% high and 13% for 53 coordination numbers. Between like materials the Tauc gap did no better than predicting no change. There were too few cases to judge dielectric constant κ. No formation energy or thermal conductivity was compared.", "properties": {"density": {"bar": "met", "least_change_taken_as_resolved": "10%"}, "Young's modulus": {"bar": "missed, with an error in a change of 20%, against a bar of 13% and 44% for predicting no change", "least_change_taken_as_resolved": "22%"}, "refractive index": {"bar": "missed, with an error in a change of 11%, against a bar of 3.5% and 22% for predicting no change", "least_change_taken_as_resolved": "13%"}, "mean bond length": {"bar": "missed, with an error in a change of 2.7% among films, against a bar of 2% and 22% for predicting no change", "least_change_taken_as_resolved": "4%"}, "mean coordination number": {"bar": "missed, with an error in a change of 13% (15% among films), against a bar of 10% and 69% for predicting no change", "least_change_taken_as_resolved": "17%"}}, "failed": {"Tauc gap, between like materials": "an error in a change of 29%, against a bar of 9% and 24% for predicting no change"}}, "atoms_in_the_cell": {"As": 36, "Ge": 32, "Se": 32}, "density_g_per_cm3": 4.674, "youngs_modulus_gpa": 29.511, "mean_coordination": 2.98, "mean_bond_length_angstrom": 2.457, "formation_energy_ev_per_atom": -0.042, "static_dielectric_constant": 13.873, "refractive_index": 3.365, "tauc_gap_ev": 1.09, "bulk_modulus_gpa": 20.464, "shear_modulus_gpa": 11.714, "electronic_dielectric_constant": 9.847, "hse06_gap_between_levels_at_gamma_ev": 0.983, "failures": [], "structure_from_the_learned_potential": {"cubic_cell_side_angstrom": 13.795, "positions_angstrom": {"As": [[9.926, 7.311, 9.59], [2.399, 11.655, 5.785], [3.288, 4.983, 0.524], [8.975, 12.234, 13.079], [11.915, 7.135, 3.721], [11.127, 3.68, 5.025], [6.561, 6.296, 3.234], [8.87, 6.826, 6.027], [4.731, 1.421, 1.429], [4.698, 7.043, 0.002], [13.019, 5.614, 2.04], [6.595, 12.961, 6.71], [12.496, 3.946, 11.281], [4.41, 3.669, 2.332], [6.578, 0.273, 10.121], [6.721, 5.579, 5.638], [7.971, 2.453, 13.177], [2.097, 2.32, 12.002], [9.42, 0.383, 5.835], [9.236, 4.963, 9.272], [4.029, 3.875, 12.23], [13.086, 0.6, 4.849], [10.922, 4.91, 12.948], [9.457, 2.705, 6.586], [8.597, 5.361, 2.239], [5.586, 11.946, 13.127], [4.748, 0.115, 11.708], [0.551, 4.075, 12.947], [0.677, 12.347, 7.395], [10.824, 0.439, 3.82], [12.664, 12.097, 5.745], [8.138, 2.996, 2.742], [10.585, 2.666, 2.881], [9.025, 9.454, 2.47], [3.956, 7.572, 9.209], [3.621, 9.072, 1.158]], "Ge": [[10.906, 12.736, 9.707], [13.423, 11.756, 11.807], [13.451, 6.153, 5.415], [11.892, 1.642, 11.632], [6.993, 5.751, 9.772], [8.403, 0.494, 11.759], [3.318, 10.99, 13.321], [1.612, 8.316, 2.324], [9.484, 11.898, 3.142], [4.167, 12.643, 7.258], [7.921, 8.082, 4.169], [2.497, 1.078, 0.364], [6.995, 11.935, 4.459], [2.217, 2.976, 3.23], [5.383, 9.978, 2.636], [3.9, 2.3, 6.33], [11.43, 12.425, 13.295], [11.265, 8.889, 1.26], [11.298, 13.452, 7.287], [0.994, 5.046, 3.708], [1.462, 5.761, 11.395], [3.361, 7.444, 11.686], [8.84, 4.328, 11.722], [10.057, 5.688, 4.221], [5.541, 2.078, 13.021], [3.774, 5.164, 8.647], [7.607, 3.339, 5.136], [0.542, 10.187, 8.702], [12.199, 7.199, 8.624], [11.049, 7.085, 11.769], [6.291, 11.663, 9.734], [0.804, 8.374, 5.627]], "Se": [[6.272, 7.795, 8.8], [6.108, 9.491, 4.926], [3.575, 1.009, 8.264], [4.943, 12.22, 3.092], [0.287, 7.299, 0.649], [5.835, 1.739, 5.061], [11.735, 0.978, 0.063], [12.748, 1.574, 7.022], [7.213, 6.109, 12.128], [2.111, 9.558, 11.826], [1.663, 4.471, 9.401], [12.641, 5.211, 7.442], [2.742, 6.693, 3.632], [9.927, 1.602, 10.252], [1.791, 12.524, 0.522], [8.342, 13.199, 1.383], [5.694, 3.856, 9.174], [13.409, 7.39, 10.823], [0.359, 9.774, 3.686], [10.291, 9.047, 12.79], [13.164, 0.071, 10.343], [11.793, 11.363, 1.642], [6.398, 10.245, 11.616], [3.41, 4.626, 6.319], [12.195, 10.551, 9.989], [7.571, 11.023, 7.864], [2.807, 9.335, 6.485], [0.738, 1.851, 1.792], [3.997, 11.348, 9.228], [2.361, 1.289, 4.878], [7.097, 9.331, 1.092], [12.671, 9.089, 7.1]]}}, "structure_relaxed_by_dft": {"cubic_cell_side_angstrom": 13.894, "positions_angstrom": {"As": [[10.059, 7.28, 9.704], [2.416, 11.792, 5.86], [3.323, 5.026, 0.536], [8.95, 12.312, 13.281], [12.061, 7.248, 3.721], [11.234, 3.746, 5.032], [6.653, 6.307, 3.163], [8.922, 6.837, 6.025], [4.714, 1.432, 1.444], [4.753, 7.082, 13.855], [13.168, 5.674, 2.136], [6.727, 13.033, 6.764], [12.606, 3.891, 11.384], [4.453, 3.706, 2.339], [6.659, 0.22, 10.225], [6.778, 5.623, 5.585], [7.98, 2.416, 13.286], [2.11, 2.348, 12.104], [9.496, 0.457, 5.638], [9.273, 4.978, 9.353], [4.055, 3.876, 12.338], [13.182, 1.066, 5.083], [10.99, 4.81, 13.055], [9.586, 2.736, 6.581], [8.731, 5.437, 2.208], [5.62, 12.018, 13.233], [4.807, 0.06, 11.776], [0.575, 4.093, 13.066], [0.758, 12.599, 7.491], [11.089, 0.551, 3.796], [13.001, 12.508, 5.667], [8.279, 3.068, 2.713], [10.729, 2.773, 2.845], [9.041, 9.559, 2.488], [3.942, 7.556, 9.302], [3.674, 9.113, 1.149]], "Ge": [[10.858, 12.737, 9.675], [13.357, 11.651, 11.793], [13.574, 6.354, 5.513], [12.037, 1.55, 11.694], [7.028, 5.747, 9.925], [8.47, 0.45, 11.904], [3.335, 11.049, 13.402], [1.735, 8.288, 2.393], [9.712, 11.996, 3.179], [4.283, 12.708, 7.274], [7.948, 8.128, 4.173], [2.472, 1.092, 0.386], [7.093, 11.886, 4.511], [2.249, 3.023, 3.3], [5.412, 10.019, 2.639], [4.026, 2.303, 6.389], [11.427, 12.408, 13.303], [11.27, 8.889, 1.204], [11.296, 13.48, 7.222], [1.037, 5.123, 3.861], [1.343, 5.879, 11.551], [3.32, 7.467, 11.777], [8.91, 4.236, 11.796], [10.185, 5.777, 4.225], [5.557, 2.046, 13.122], [3.718, 5.151, 8.786], [7.732, 3.393, 5.122], [0.314, 10.243, 8.549], [12.501, 7.575, 8.742], [11.104, 6.983, 11.871], [6.37, 11.706, 9.802], [0.67, 8.651, 5.665]], "Se": [[6.27, 7.794, 8.96], [6.043, 9.453, 4.935], [3.703, 0.981, 8.306], [5.021, 12.268, 3.121], [0.4, 7.268, 0.731], [5.939, 1.775, 5.071], [11.887, 0.831, 0.017], [12.547, 1.67, 7.333], [7.224, 6.009, 12.295], [2.137, 9.621, 11.887], [1.501, 4.68, 9.455], [12.497, 5.483, 7.392], [2.883, 6.676, 3.677], [10.004, 1.608, 10.412], [1.762, 12.618, 0.41], [8.515, 13.363, 1.508], [5.675, 3.866, 9.302], [13.469, 7.545, 11.49], [0.484, 9.862, 3.596], [10.235, 8.952, 12.873], [13.185, 13.789, 10.368], [11.851, 11.376, 1.555], [6.447, 10.317, 11.726], [3.449, 4.617, 6.44], [12.072, 10.536, 9.958], [7.72, 11.095, 7.962], [2.739, 9.44, 6.558], [0.744, 1.845, 1.876], [4.089, 11.379, 9.231], [2.497, 1.291, 4.901], [7.142, 9.315, 1.108], [12.582, 9.537, 6.718]]}}, "run_times": ["melt and quench on a learned NEP in LAMMPS, and an anneal on PET-MAD-S 1.6, 6 runs (100 atoms): 1,118 to 1,143 s each on 4 vCPUs (AMD EPYC).", "r²SCAN+rVV10 relaxation in VASP, 6 runs (100 atoms): 440 to 1,942 s each on 16 vCPUs (AMD EPYC, Intel Xeon).", "r²SCAN response to a field in VASP, 4 runs (100 atoms): 1,127 to 3,654 s each on 16 vCPUs (AMD EPYC, Intel Xeon).", "r²SCAN+rVV10 force constants in VASP, 4 runs (100 atoms): 483 to 1,211 s each on 16 vCPUs (AMD EPYC).", "r²SCAN+rVV10 elastic constants in VASP, 6 runs (100 atoms): 707 to 1,396 s each on 16 vCPUs (AMD EPYC, Intel Xeon).", "HSE06 levels in VASP, 4 runs (100 atoms): 128 to 197 s each on 16 vCPUs (AMD EPYC).", "r²SCAN optical spectrum in VASP, 4 runs (100 atoms): 329 to 704 s each on 16 vCPUs (AMD EPYC, Intel Xeon)."]}